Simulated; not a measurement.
{"formula": "LaScPt2Ga2", "space_group": "P-3m1", "property": "plasma frequency and Fermi velocity", "method": {"name": "r²SCAN", "program": "The DFT code and BoltzTraP2 26.3.1", "known_error": "In our tests on 28 metals, its plasma frequencies missed the measured ones by 13% in the median and were mostly too high, most of all in the magnets Fe and FeSn, at 1.7 and 2.6 times the measured."}, "notes": ["BoltzTraP2 interpolated the bands from 523 irreducible k-points. The sums over the Fermi surface are at 300 K, without spin–orbit coupling. The plasma frequency is Drude's, unscreened. All electrons are taken to have one mean free path λ, which isn't calculated. Correlations that make electrons heavier are left out."], "structure": {"cell": {"a": 4.427, "c": 7.053}, "sites": [["La", "1a", 0, 0, 0], ["Sc", "1b", 0, 0, 0.5], ["Pt", "2d", "1/3", "2/3", 0.2982], ["Ga", "2d", "1/3", "2/3", 0.6969]], "relaxed_in": "r²SCAN", "starting_structure": "a calculated one from the Alexandria database"}, "values": {"plasma_frequency_eV": 4.15, "rms_fermi_velocity_1e5_m_per_s": 4.88, "resistivity_times_mean_free_path_1e-16_ohm_m2": 15.0, "lowest_plasma_frequency_eV": 3.97, "highest_plasma_frequency_eV": 4.23, "resistivity_times_mean_free_path_along_best_axis_1e-16_ohm_m2": 13.5, "resistivity_times_mean_free_path_along_worst_axis_1e-16_ohm_m2": 15.9}, "ground_state": {"method": "r²SCAN", "program": "dft", "energy_above_hull_meV_per_atom": 0, "magnetic_order": "none"}, "notes_on_the_results": {"notes": ["The plasma frequency is 4.23 eV in the ab plane and 3.97 along c, with a root mean square of 4.15. On their own k-mesh, these sums have 0.55 states per eV and atom at the Fermi level.", "The resistivity times λ is 15.9 × 10⁻¹⁶ Ω m² in the ab plane and 13.5 along c, with a harmonic mean of 15.0."]}, "run_times": {"this_property": ["r²SCAN single point with band energies, 2 runs (6 atoms, 450 k-points): 12 s (bands at 82 k-points) and 17 s (bands at 238 k-points) on 4 vCPUs (AMD EPYC).", "r²SCAN single point with band energies, 3 runs (6 atoms, 450 k-points): from 9 s (bands at 320 k-points) to 14 s (bands at 523 k-points) on 16 vCPUs (AMD EPYC), summing to 34 s.", "BoltzTraP2, band interpolation and Boltzmann transport, 3 runs (6 atoms): from 4 s (5 bands, 82 irreducible k-points) to 6 s (6 bands, 523 irreducible k-points) on 4 vCPUs (AMD EPYC), summing to 16 s.", "Together these used 12 vCPU-minutes."]}}